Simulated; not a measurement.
{"film": "amorphous In–Si–Zn oxide (In:Si:Zn = 3:1:2)", "defect": "an oxygen vacancy", "series": "Oxygen vacancies in amorphous In–Si–Zn oxide (In:Si:Zn = 3:1:2), from site to site", "method": "Plane-wave PAW DFT in our DFT code, at the one k-point (¼, ¼, ¼) and at the film's own fixed lattice. r²SCAN found the structures, with the middle of a smooth cutoff at 330 eV in the searches and then at 540 eV. HSE06, DD-PBE0 and HISS are single points at those structures, at 510 eV. DD-PBE0 has 1/ε∞ = 0.282 of exact exchange, by the film's calculated ε∞, and HISS is a double range-separated hybrid. An even number of electrons was relaxed without spin, and then tested for a lower magnetic state in r²SCAN, but in the hybrids only at saddles with a narrow gap. \"HSE06, relaxed\" is no single point, but has each structure converged again in HSE06. At each charge DFT relaxed starting structures about the site, and for a full shell that stayed there a learned potential proposed more. The lowest form at the site was taken, which needn't be the lowest in the cell. Where hops were searched, it then settled, step by step, into any lower minimum that it reaches with its electrons kept, either over less than 0.2 eV or, if that minimum is no hop away, by a way no higher than its lowest hop. Values are for the settled form unless they say otherwise. A vacancy lies at that O site of the perfect film which is left over when all O are matched to those by the least movement, so it can move while trapped electrons stay on some of the same metals. An ionised one often settles at another site, and its main level then includes that move. Annealing, which wasn't done, would let an ionised one find lower sites and the glass close up further about it, and so raise its levels. Where no other start held two electrons, some moved metals or an O by 1 to 3 Å to make room for them, and how fast such a form arises is unknown. A formation energy has the Fermi level at the conduction edge, counts O from ½O₂ and H from ½H₂ at rest, and has Kumagai and Oba's correction for a charge's images. A level (q/q′) is the Fermi level at which those charges tie. Levels are counted from the same method's conduction edge in the perfect cell, with its atoms at rest, so a negative one is in the gap and a positive one in the band. That edge is at Γ, from a 2×2×2 mesh. Electrons that spread over more than a quarter of the atoms are the band's, and give no value. Atoms' shares and charges, lengths and harmonic wavenumbers are r²SCAN's. A free energy adds the ideal gas and three modes for each atom that comes or goes, and no other change in the film's vibrations or edges. To see whether the glass itself had relaxed, each full shell's form was undone, with any missing O put back in the best of up to 25 holes. A form one hop away wasn't, and may include such a gain. It's the end of one of the lowest few hops, and others may end lower. A metal counts as bonded to O and to H within 2.65 and 2.45 Å for In, 2.15 and 1.95 Å for Si and 2.5 and 2.25 Å for Zn. A bond to O is broken or made if it passes that by 0.15 Å on both sides. Coordinates are in Å from the O, the vacant site, the H or the middle of two H.", "film's_making": "The film is modelled by 6 cubic and periodic cells of 145 atoms, with no surface and no hydrogen of their own. They're fully oxidised (In at +3, Si at +4, Zn at +2), so no cation dopes them, and they have no carriers. A learned potential cooled each from a melt, at 30 K/ps from 1,900 to 700 K, at no pressure. Its cations began mixed at random, and cells so small can't show whether they would separate. r²SCAN relaxed the cells to zero pressure, though a cube keeps a shear stress, mostly of 1 to 2 GPa, and aged them: it put a vacancy (neutral, and +2) or a proton at each O, or a hydride beside each metal atom, relaxed, undid that and relaxed again, and kept forms that were over 0.04 eV lower with no O–O or metal–metal bond. A wider search can still find lower ones. A sputtered or ALD film isn't made so, and its structure may differ.", "known_errors": "A random sample of defects was repeated, across some tens of amorphous oxides of In or Sn with various other cations. At the same structures, 34 r²SCAN levels differed in VASP by 0.03 eV, and 70 formation energies by 0.05 (root mean squares; 2 and 4% of the gap). From each method's conduction edge, 136 levels lay on average 0.53 eV higher in r²SCAN than in the RPA with G₀W₀'s edge, and 0.38 higher in HSE06 (20 and 14% of G₀W₀'s gap). DD-PBE0's and HISS's differed from the RPA's by 2 and 4% of it (root mean squares), though their gaps are 19 and 23% wider. None of those was a one-electron level, or that of a hydroxyl's own search. The following tests are of the same methods in amorphous In–Ga–Zn oxides, and not in this film. At 34 sites r²SCAN's search was repeated with twice the effort and another seed. Of their 60 forms, 49 kept their energy within 0.05 eV. Seven came out lower, by up to 0.4 eV (about 30% of r²SCAN's gap), and four higher, by up to 0.75. Forms in five compositions were relaxed again in cells eight times as large, in r²SCAN at the lower cutoff and with no new search. Some bare vacancies then gave their electrons to the band, and fell by 0.4 to 1.5 eV (30% of r²SCAN's gap or more), so the small cell can hold forms that a film wouldn't. They were all three neutral ones whose filled level lay within 0.3 eV of the conduction edge, three of 13 from there to 0.7, and seven of nine at +1 within 0.6, but none of 13 deeper forms. With electrons kept at the defect, 39 levels moved by 0.05 eV (root mean square; 4% of that gap), and 81 formation energies by 0.06, but 20 others, in which more than five atoms move over 0.5 Å, by 0.18 (15%). Where the ionised vacancy barely stays at its site, how far it settles depends on the search. ", "lab_check": "Nothing that this method gives for defects in this film has been checked against measurements. Against six measured amorphous oxides with Sn or Mg, HSE06's gaps were on average 31% too narrow, and HISS's and DD-PBE0's 12 and 15% off (root mean squares). What follows is of the same method in oxides of In, Ga and Zn alone. We found no measured thermodynamic level or formation energy of this defect in an amorphous film, so those and their trends with composition are unchecked. In crystalline ZnO, each method makes the vacancy deep, with no stable +1 charge, as is observed. Its filled level's depth there was 32% (1.0 eV) less than its absorption peak's energy in HSE06, which misses our bar of 0.8 eV, and 9 to 11% less in DD-PBE0 and HISS. With no bar set, 53 neutral vacancies' filled levels in amorphous InGaZnO₄ were compared with the mean optical depths of states in two sorts of transistor, which were put down to vacancies only by comparison with DFT. On average HSE06's were 17 and 31% too shallow, DD-PBE0's 36 and 13% too deep, and HISS's within 15%. HSE06's gap of amorphous InGaZnO₄ is 21% under measured ones, and DD-PBE0's and HISS's are 8 to 9% over.", "cell": {"atoms": "In30 Si10 Zn20 O85", "side_Å": 12.24, "film's_density_g/cm³": 5.81}, "site": "cell 3, site 73 (InSiZn), an O that was chosen at random, apart from its cell's others", "that_O_in_the_perfect_film": {"its_metals_(and_how_many_O_each_has)": "Si at 1.66 Å (4 O), Zn at 1.91 Å (4 O), In at 2.40 Å (6 O)", "Bader_charge_e": -1.53, "electron's_potential_energy_over_the_mean_at_O_eV": -0.35, "atoms_within_3.5_Å_xyz": "O 0.00 0.00 0.00; Si 1.28 0.42 -0.97; Zn -1.50 1.17 -0.13; In -0.12 -2.15 -1.04; O 1.17 -0.75 -2.09; In -1.43 -1.26 1.85; O 2.63 0.48 -0.06; O -2.74 -0.25 0.58; O 1.30 1.90 -1.65; O 1.54 -2.46 0.35; In 2.43 -0.83 1.56; O 0.65 -1.18 2.77; O 1.32 1.32 2.65; O -2.47 0.87 -1.94; O -1.13 -2.99 0.70; O -1.25 0.56 3.06; Si 0.33 0.32 3.42; O -1.69 3.03 -0.05"}, "cell's_gap_eV": {"r²SCAN": 1.43, "HSE06": 2.52, "DD-PBE0": 3.53, "HISS": 3.43, "HSE06, relaxed": 2.62}, "calculated_static_permittivity_in_the_correction": 13.3, "charges": [{"charge": "+2", "starting_structures": "30, of which 3 went to another place or bonding", "has_settled_at_another_O_site": {"its_metals_(and_how_many_O_each_has)": "Zn at 2.01 Å (4 O), In at 2.09 Å (5 O), In at 2.19 Å (5 O), In at 2.23 Å (6 O)", "Bader_charge_e": -1.28, "electron's_potential_energy_over_the_mean_at_O_eV": -0.12}, "from_the_chosen_site_Å": 2.82, "film's_change": {"furthest_move": "O by 1.67 Å", "move_over_0.5_Å": "7 O, 4 Zn and 1 Si", "bonds_broken": "3 In–O and 5 Zn–O", "bonds_made": "3 In–O, 1 Si–O and 4 Zn–O"}, "atoms_within_3.5_Å_xyz": "O 1.61 -0.05 -0.37; In 1.18 -1.14 1.33; O -1.01 -0.84 1.92; In -1.82 1.06 1.19; In -1.01 -1.05 -2.28; O -2.75 -0.32 -0.02; O -0.21 0.92 -2.64; Zn 2.27 1.69 0.04; O -1.34 2.49 -0.25; O 1.30 0.68 2.61; O -1.35 -2.66 -0.97; O 1.53 -2.84 0.13; In 2.38 -1.65 -1.55; O 1.22 3.14 -0.53", "formation_energy_eV": {"r²SCAN": 2.85, "HSE06": 2.88, "DD-PBE0": 3.76, "HISS": 3.79, "HSE06, relaxed": 2.97}, "of_which_the_images'_correction_in_r²SCAN_eV": 0.42, "formation_energy_at_the_chosen_site,_before_it_settles_eV": {"r²SCAN": 2.85, "HSE06": 2.99, "DD-PBE0": 3.88, "HISS": 3.96, "HSE06, relaxed": 3.11}}, {"charge": "+1", "starting_structures": "5, of which 3 gave electrons to the conduction band", "trapped_electrons": {"of_the_highest_filled_level": "Zn with 3 O has 21% (and gains 0.29 e), Si with 3 O has 18% (and gains 0.56 e)", "closest_of_those_metals": "Zn–Si at 2.64 Å, against 3.00 in the perfect film"}, "film's_change": {"furthest_move": "O by 0.67 Å", "move_over_0.5_Å": "2 O", "bonds_broken": "1 In–O", "bonds_made": "2 In–O and 1 Zn–O"}, "trapped_electrons'_Kohn–Sham_level_eV": {"r²SCAN": -1.22, "HSE06": -1.99, "DD-PBE0": -2.96, "HISS": -2.78, "HSE06, relaxed": -1.96}, "formation_energy_eV": {"r²SCAN": 4.91, "HSE06": 5.07, "DD-PBE0": 5.58, "HISS": 5.89, "HSE06, relaxed": 5.13}, "of_which_the_images'_correction_in_r²SCAN_eV": 0.08}, {"charge": "0", "starting_structures": "38, of which 7 gave electrons to the conduction band", "trapped_electrons": {"of_the_highest_filled_level": "Zn with 3 O has 19% (and gains 0.44 e), In with 5 O has 13% (and gains 0.41 e), In with 5 O has 7% (and gains 0.22 e)", "closest_of_those_metals": "Zn–In at 2.88 Å, against 3.13 in the perfect film"}, "film's_change": {"furthest_move": "O by 1.98 Å", "move_over_0.5_Å": "4 O, 2 Si and 1 Zn", "bonds_broken": "1 In–O and 1 Zn–O", "bonds_made": "2 In–O, 1 Si–O and 1 Zn–O"}, "atoms_within_3.5_Å_xyz": "Zn -1.23 0.93 -0.30; In -0.24 -1.82 -0.90; O 1.19 -0.72 -2.13; In -1.61 -1.13 1.67; O 2.62 0.58 -0.05; O 1.51 -2.33 0.32; Si 2.31 0.33 -1.62; O -2.85 -0.10 0.32; In 2.36 -0.73 1.53; O 1.28 1.22 2.55; O 0.63 -1.28 2.81; O -1.58 2.81 -0.07; O -2.38 0.84 -2.06; O -1.17 -3.02 0.82; O 1.90 1.83 -2.06; O -1.26 0.49 3.07; Si 0.31 0.24 3.39", "trapped_electrons'_Kohn–Sham_level_eV": {"r²SCAN": -0.21, "HSE06": -0.63, "DD-PBE0": -1.46, "HISS": -0.98, "HSE06, relaxed": -0.86}, "formation_energy_eV": {"r²SCAN": 3.85, "HSE06": 3.59, "DD-PBE0": 3.64, "HISS": 3.93, "HSE06, relaxed": 3.59}}], "level_(+2/0)_from_the_conduction_edge_eV": {"r²SCAN": 0.5, "HSE06": 0.35, "DD-PBE0": -0.06, "HISS": 0.07, "HSE06, relaxed": 0.31}, "stable_charge_at_the_conduction_edge,_before_any_hop": {"r²SCAN": "+2", "HSE06": "+2", "DD-PBE0": "0", "HISS": "+2", "HSE06, relaxed": "+2"}, "those_methods_agree_on_it": false, "levels_with_every_charge_at_the_chosen_site_eV": {"(+2/0)": {"r²SCAN": 0.5, "HSE06": 0.3, "DD-PBE0": -0.12, "HISS": -0.02, "HSE06, relaxed": 0.24}}, "notes": ["At charge +2, the film doesn't go back once the defect is undone, but in r²SCAN stays 0.26 eV over where it began.", "At charge +1, the form given is a separate and much higher structure, and not the lowest charge's form with one electron fewer, so no level is taken from it.", "At charge 0, in r²SCAN, the highest filled level lies over the conduction edge or within 0.3 eV of it, so in a larger cell the band may take its electrons.", "At charge 0, r²SCAN's search found a way under 0.2 eV high on which it gives electrons to the conduction band."], "note_on_the_runs": "A run of rough relaxations has up to four, with the time of all and the steps of the longest.", "run_times": ["rough r²SCAN relaxations of a search, in our DFT code, 52 runs (144 to 145 atoms): 49 to 2,593 s each on 4 vCPUs (AMD EPYC, Intel Xeon).", "relaxations with a learned potential, and not DFT, 2 runs (144 atoms): 6 to 7 s each on one shared H100.", "r²SCAN relaxation and single point, in our DFT code, 7 runs (144 to 145 atoms): 152 to 643 s each on 8 vCPUs (AMD EPYC, Intel Xeon).", "single points in HSE06, DD-PBE0, HISS, with the search for lower states, in our DFT code, 5 runs (144 to 145 atoms): 42 to 131 s each on one H100.", "HSE06 relaxation and single point, in our DFT code, 5 runs (144 to 145 atoms): 20 to 48 s each on one H100.", "the molecule O₂ in each method, in our DFT code (2 atoms): 42 s on one H200.", "r²SCAN force constants by finite differences, in our DFT code (145 atoms): 424 s on 8 vCPUs (Intel Xeon).", "single points in r²SCAN, HSE06, DD-PBE0, HISS, with the search for lower states, in our DFT code (145 atoms): 94 s on one H100.", "single points in HSE06, with the search for lower states, in our DFT code (145 atoms): 30 s on one H100."]}